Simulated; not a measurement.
{"series": "one dangling bond's passivants (at H161, a dangling bond on Ga, backed by three N) in a stack of Si₃N₄ on GaN(1-100), by the passivant", "what_changes": "the passivant", "about": "These values are gathered from the members' own records, and the series may have further members that aren't given here. A pair of members is compared in the methods that have both. The methods disagree on it if two put it in opposite orders, each by more than any stated margin, and it's otherwise too close to tell if one is within that margin. Signs are counted likewise. A percentage is null where the mean size is within the margin. Agreement between methods doesn't show that they're right.", "quantities": [{"quantity": "the binding energy against the free atoms or radicals, in eV, with the Fermi level at mid-gap in GaN", "methods_and_checks": ["Plane-wave PAW DFT, with waves that fade out about a cutoff of 510 eV and end at 561, the one k-point (¼, ¼, ¼) and 0.01 eV of Gaussian smearing. The meta-GGA r²SCAN and the screened hybrid HSE06 each relaxed all the atoms, at a fixed lattice. The learned potential PET-MAD proposed the forms. Each defect is in its lowest held charge, and a group such as OH is whole unless a note says otherwise. A layer's band edges are calculated apart, in the same functional on a k-mesh, and lined up by the potential at its inner atoms. They are the bulk material's, and lack a thin layer's confinement, though a monolayer's are those of the lone sheet. A crystal's have r²SCAN's shift from spin–orbit coupling, which nothing else has, and a glass's lie in the tails of its bands. Against 10 measured activation energies of H₂'s reaction with dangling bonds and of the H's loss, with zero-point terms, HSE06 was 0.35 eV off on average (16% of their size). That missed our marks, but beat predicting no change between like cases. The others' mean misses were: HISS 0.36 eV (17%), r²SCAN 0.39 eV (18%). At the Si and Ge of a channel, its barriers counted from H₂ in the gas were on average 0.33 eV too low (21%), and its energies to free an H atom 0.48 eV too high (18%). Some of the measured barriers count from H₂ dissolved in the oxide, which could move that first error by 0.1 eV (6%) either way. Those are all in Si, SiGe, SiC or SiO₂, and no other material's, passivant's or step's energy was checked. r²SCAN's anharmonic X–H stretches were on average 2.6% from 12 measured ones, some of them on free surfaces. That failed our check, as it did no better between like cases than predicting no change. Against 10 measured levels of dangling bonds at Si and SiC under SiO₂, HSE06 was 0.58 eV off on average (28% of the gap). That failed our check, as it did no better between like cases than predicting no change. On Si its +1/0 levels were on average 0.31 eV too low (28%), and its 0/−1 levels 0.13 eV too high (12%). On SiC those of a C adatom over a second-layer C, which may not be the measured centre, were 2.01 eV too high (62%). On the hollow site, which was tried afterwards, its +1/0 level was 0.43 eV too low (13%), and its 0/−1 level 0.92 eV too high (28%). Against 46 measured levels of main-group defects in bulk crystals, placed in the middle of such stacks' channels, HSE06 gave a value for 43, and was 0.13 eV off on average (7% of the gap). That missed our marks, but beat predicting no change between like cases. Against 24 measured levels of transition metals placed likewise, HSE06 was 0.18 eV off on average (13% of the gap). That passed our check. Against 9 measured levels in insulators, which are less surely assigned, HSE06 gave a value for 7, and was 0.54 eV off on average (8% of the insulator's calculated gap), mostly too low. That missed our marks, but beat predicting no change between like cases. Against 36 measured valence offsets at insulators, HSE06 was 0.73 eV off on average (36% of their size), mostly too low. That missed our marks, but beat predicting no change between like cases. HSE06's isotropic hyperfine couplings were a median of 22% from 9 measured ones. That missed our marks, but beat predicting no change between like cases. At the nitride's K centre (a dangling bond on Si with three N behind it), HSE06 had the neutral's spin on that Si, as measured, at 6 of 6 sites, and the measured negative U at 2 of 6 sites (with no value at 1). The mean of its two levels was 1.22 eV too low (27% of the gap). This is no independent check. "], "members": [{"member": "F", "note": "At mid-gap HSE06 has the charge +1 when bare, and 0 with the passivant. The stack was built round an H atom at this site, so a larger passivant may have less room than one that was there as the insulator grew. In HSE06 the passivant isn't only a cap, as it also bonds to other atoms: in charge +2, +1 and 0, Si206. Such a charge's energies aren't those of one bond. With the passivant: In HSE06's charge +2 the stack's own anions have bonded to each other (N169–N245), which takes two holes. A level that makes such a bond may be the stack's own, and the search reaches it beside only some defects. ", "HSE06": 3.57, "HISS": 3.76, "r²SCAN": 3.96}, {"member": "H", "note": "At mid-gap HSE06 has the charge +1 when bare, and 0 with the passivant. ", "HSE06": 1.55, "HISS": 1.7, "r²SCAN": 1.77}], "agreement": {"margin": 0.05, "all methods": {"on_each_member's_sign": {"agree": 2, "disagree": 0}, "on_each_pair's_order": {"agree": 1, "disagree": 0}}, "HISS against HSE06": {"on_each_member's_sign": {"agree": 2, "disagree": 0}, "on_each_pair's_order": {"agree": 1, "disagree": 0}, "mean_difference": 0.17, "mean_absolute_difference_as_percent_of_the_mean_size": 6.6, "mean_absolute_difference_in_changes_between_members_as_percent_of_their_mean_size": 2.0}, "r²SCAN against HSE06": {"on_each_member's_sign": {"agree": 2, "disagree": 0}, "on_each_pair's_order": {"agree": 1, "disagree": 0}, "mean_difference": 0.305, "mean_absolute_difference_as_percent_of_the_mean_size": 11.9, "mean_absolute_difference_in_changes_between_members_as_percent_of_their_mean_size": 8.4}}}, {"quantity": "the energy that passivation takes up, in eV, with atoms exchanged with their elements and the Fermi level at mid-gap in GaN", "methods_and_checks": ["Plane-wave PAW DFT, with waves that fade out about a cutoff of 510 eV and end at 561, the one k-point (¼, ¼, ¼) and 0.01 eV of Gaussian smearing. The meta-GGA r²SCAN and the screened hybrid HSE06 each relaxed all the atoms, at a fixed lattice. The learned potential PET-MAD proposed the forms. Each defect is in its lowest held charge, and a group such as OH is whole unless a note says otherwise. A layer's band edges are calculated apart, in the same functional on a k-mesh, and lined up by the potential at its inner atoms. They are the bulk material's, and lack a thin layer's confinement, though a monolayer's are those of the lone sheet. A crystal's have r²SCAN's shift from spin–orbit coupling, which nothing else has, and a glass's lie in the tails of its bands. Against 10 measured activation energies of H₂'s reaction with dangling bonds and of the H's loss, with zero-point terms, HSE06 was 0.35 eV off on average (16% of their size). That missed our marks, but beat predicting no change between like cases. The others' mean misses were: HISS 0.36 eV (17%), r²SCAN 0.39 eV (18%). At the Si and Ge of a channel, its barriers counted from H₂ in the gas were on average 0.33 eV too low (21%), and its energies to free an H atom 0.48 eV too high (18%). Some of the measured barriers count from H₂ dissolved in the oxide, which could move that first error by 0.1 eV (6%) either way. Those are all in Si, SiGe, SiC or SiO₂, and no other material's, passivant's or step's energy was checked. r²SCAN's anharmonic X–H stretches were on average 2.6% from 12 measured ones, some of them on free surfaces. That failed our check, as it did no better between like cases than predicting no change. Against 10 measured levels of dangling bonds at Si and SiC under SiO₂, HSE06 was 0.58 eV off on average (28% of the gap). That failed our check, as it did no better between like cases than predicting no change. On Si its +1/0 levels were on average 0.31 eV too low (28%), and its 0/−1 levels 0.13 eV too high (12%). On SiC those of a C adatom over a second-layer C, which may not be the measured centre, were 2.01 eV too high (62%). On the hollow site, which was tried afterwards, its +1/0 level was 0.43 eV too low (13%), and its 0/−1 level 0.92 eV too high (28%). Against 46 measured levels of main-group defects in bulk crystals, placed in the middle of such stacks' channels, HSE06 gave a value for 43, and was 0.13 eV off on average (7% of the gap). That missed our marks, but beat predicting no change between like cases. Against 24 measured levels of transition metals placed likewise, HSE06 was 0.18 eV off on average (13% of the gap). That passed our check. Against 9 measured levels in insulators, which are less surely assigned, HSE06 gave a value for 7, and was 0.54 eV off on average (8% of the insulator's calculated gap), mostly too low. That missed our marks, but beat predicting no change between like cases. Against 36 measured valence offsets at insulators, HSE06 was 0.73 eV off on average (36% of their size), mostly too low. That missed our marks, but beat predicting no change between like cases. HSE06's isotropic hyperfine couplings were a median of 22% from 9 measured ones. That missed our marks, but beat predicting no change between like cases. At the nitride's K centre (a dangling bond on Si with three N behind it), HSE06 had the neutral's spin on that Si, as measured, at 6 of 6 sites, and the measured negative U at 2 of 6 sites (with no value at 1). The mean of its two levels was 1.22 eV too low (27% of the gap). This is no independent check. "], "members": [{"member": "F", "note": "At mid-gap HSE06 has the charge +1 when bare, and 0 with the passivant. The stack was built round an H atom at this site, so a larger passivant may have less room than one that was there as the insulator grew. In HSE06 the passivant isn't only a cap, as it also bonds to other atoms: in charge +2, +1 and 0, Si206. Such a charge's energies aren't those of one bond. With the passivant: In HSE06's charge +2 the stack's own anions have bonded to each other (N169–N245), which takes two holes. A level that makes such a bond may be the stack's own, and the search reaches it beside only some defects. ", "HSE06": -2.8, "HISS": -3.11, "r²SCAN": -3.11}, {"member": "H", "note": "At mid-gap HSE06 has the charge +1 when bare, and 0 with the passivant. ", "HSE06": 0.72, "HISS": 0.56, "r²SCAN": 0.56}], "agreement": {"margin": 0.05, "all methods": {"on_each_member's_sign": {"agree": 2, "disagree": 0}, "on_each_pair's_order": {"agree": 1, "disagree": 0}}, "HISS against HSE06": {"on_each_member's_sign": {"agree": 2, "disagree": 0}, "on_each_pair's_order": {"agree": 1, "disagree": 0}, "mean_difference": -0.235, "mean_absolute_difference_as_percent_of_the_mean_size": 13.4, "mean_absolute_difference_in_changes_between_members_as_percent_of_their_mean_size": 4.3}, "r²SCAN against HSE06": {"on_each_member's_sign": {"agree": 2, "disagree": 0}, "on_each_pair's_order": {"agree": 1, "disagree": 0}, "mean_difference": -0.235, "mean_absolute_difference_as_percent_of_the_mean_size": 13.4, "mean_absolute_difference_in_changes_between_members_as_percent_of_their_mean_size": 4.3}}}]}